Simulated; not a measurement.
{"formula": "C2H14CuF8N2O4V2", "space_group": "P-1", "property": "lattice thermal conductivity", "of": {"temperature_K": 600}, "method": {"name": "the phonons' Boltzmann equation with three-phonon, four-phonon and isotope scattering but none by spins, and wave-like tunnelling between branches, on forces from r²SCAN+U+rVV10", "program": "The DFT code, phono3py 4.13 and FourPhonon 1.3, with our own scripts for the force constants", "known_error": "In our tests near 300 K, some in PBEsol, crystals that were too anharmonic for this method or had imaginary modes came out at 0.3 to 4 times the measured value."}, "notes": ["The forces are those of the ferrimagnetic state that was calculated, at 0 K. Heat that the spins carry is left out, and so is their scattering of phonons. That scattering would lower the lattice's part, above all where the spins are disordered. In our test at 300 K, MnF₂, MnO and MnTe, and NiO and Fe₂O₃ with a U, came out at 0.7 to 1.4 times their measured conductivities, but Cr₂O₃ at 3.4 times.", "An element's sites are numbered in the order in which the structure lists them.", "Wavevectors q are in the reciprocal axes of the conventional cell.", "The remaining notes are on the crystal's structure and ground state.", "r²SCAN binds monovalent Cu in oxides too weakly against divalent Cu and the metal, by about 0.1 eV for each Cu atom in our test against measurement. So it makes Cu₂O unstable against CuO and Cu, though the real one is stable.", "r²SCAN+U+rVV10 can choose the wrong magnetic order, or give one to a crystal that really has none."], "caution": "Some of these results are doubtful; see the notes after them.", "structure": {"cell": {"a": 6.631, "b": 6.742, "c": 7.341, "alpha": 82.57, "beta": 67.08, "gamma": 72.39}, "sites": [["N", "2i", 0.0937, 0.4704, 0.2268], ["H", "2i", 0.0317, 0.4069, 0.7974], ["H", "2i", 0.1222, 0.6508, 0.5216], ["H", "2i", 0.1219, 0.3485, 0.1419], ["H", "2i", 0.1664, 0.2799, 0.4547], ["H", "2i", 0.2441, 0.5117, 0.1815], ["H", "2i", 0.2516, 0.8373, 0.6712], ["H", "2i", 0.3164, 0.6766, 0.8288], ["Cu", "1a", 0, 0, 0], ["V", "2i", 0.4491, 0.85, 0.2026], ["C", "2i", 0.0262, 0.407, 0.4384], ["O", "2i", 0.1878, 0.7825, 0.8082], ["O", "2i", 0.3592, 0.884, 0.4368], ["F", "2i", 0.1557, 0.8816, 0.1819], ["F", "2i", 0.2262, 0.2189, 0.8688], ["F", "2i", 0.4469, 0.1362, 0.1156], ["F", "2i", 0.492, 0.5603, 0.179]], "relaxed_in": "r²SCAN+U+rVV10 (U = 1 eV on V)", "starting_structure": "a measured one from the Crystallography Open Database"}, "values": {"conductivity_W_per_m_K": null}, "ground_state": {"method": "r²SCAN+U+rVV10", "program": "dft", "energy_above_hull_meV_per_atom": 83, "magnetic_order": "ferrimagnetic", "kind_of_order_is_decided_in_this_method": false}, "notes_on_the_results": {"notes": ["The conductivity isn't settled, since at 600 K the calculated widths of its phonons are on average 49.9% of their frequencies, counting none as over 100%, and we trust this perturbation theory only up to 8%. Without four-phonon scattering, whose calculated rates are unsure once they are so high, the mean width would be 13.1%. The fitted force constants give no imaginary phonon.", "Much of the heat would pass by tunnelling between modes, which this method overestimates in a crystal of weakly bound layers, chains or molecules. The solution itself came to 2.39 W/(m K), as a mean over directions. That and the figures below may be far off, and count as no values. In our tests, crystals that were too anharmonic mostly came out at 0.4 to 0.9 times their measured conductivities, but CuI at 4 times. The force constants were fitted to the forces in 142 randomly displaced supercells, with Born charges found by perturbation theory with PBEsol+U, on the crystal as relaxed in that, with a U of 7 eV on Cu and 2.4 eV on V.", "By direction, the solution came to 3.31 W/(m K) along a, 1.99 along b and 1.78 along c, and its principal values are 1.54, 2.10 and 3.54. The lowest lies 25° from c. The lowest isn't settled, since much of it is tunnelling between modes, which this method overestimates across weakly bound layers or chains. The middle principal value, 2.10, may be too high, since 97% of it is tunnelling between modes, which this method overestimates across weakly bound chains or molecules.", "The heat capacity is 3.28 MJ/(m³ K). In displacements as large as classical thermal motion's, the cubic forces are 23% of the harmonic ones. The strongest bonds set that figure, which says little of a loosely held atom. Over all the modes, most of which carry little heat, the phonons' widths are on average 49.9% of their frequencies, and would be 13.1% without four-phonon scattering. Four-phonon collisions make 54% of the scattering of those that carry the heat.", "Half of the heat is carried by phonons below 168 cm⁻¹, and nine tenths below 551, in a spectrum that reaches 3466 and whose widest gap runs from 1671 to 3063. Half is carried by free paths of over 0.21 nm, in modes that hold 2.2% of the heat capacity. Half is carried by phonons that are faster than 1.6 km/s, and half by those that live longer than 0.15 ps. These medians follow whichever modes still carry the heat, so more scattering can raise them.", "By frequency, in steps of 100 cm⁻¹ from zero, the shares of the heat are 40, 14, 11, 5, 11, 12, 0, 0, 0 and 3%, with 5% above 1000. By branch, counted from the lowest at each wavevector, the first 6 carry 16, 11, 9, 0, 2 and 1%, and the other 93 together 60%.", "These are the 8 modes with the largest shares of the heat on this mesh of 175 wavevectors, each with its number of equivalent wavevectors, its frequency, speed and lifetime, and their joint share: branch 1 at q = (1/7, 0, 0), ×2, 20 cm⁻¹, 2.9 km/s, 3.0 ps, 9.8%; branch 3 at q = (1/7, 1/5, 0), ×2, 53 cm⁻¹, 4.4 km/s, 0.71 ps, 6.5%; branch 2 at q = (0, 0, 1/5), ×2, 25 cm⁻¹, 2.4 km/s, 1.8 ps, 4.7%; branch 1 at q = (1/7, 0, 1/5), ×2, 27 cm⁻¹, 2.9 km/s, 0.44 ps, 1.7%; branch 2 at q = (1/7, 1/5, −1/5), ×2, 47 cm⁻¹, 2.7 km/s, 0.60 ps, 1.5%; branch 1 at q = (0, 0, 1/5), ×2, 17 cm⁻¹, 1.7 km/s, 1.0 ps, 1.3%; branch 65 at q = (1/7, 0, 1/5), ×2, 1004 cm⁻¹, 3.7 km/s, 0.48 ps, 1.2%; branch 1 at q = (1/7, 1/5, 0), ×2, 26 cm⁻¹, 2.7 km/s, 0.31 ps, 1.1%. The modes nearest Γ also stand for the longer waves that the mesh misses, so their shares, and those of the lowest frequencies, depend on the mesh. The four-phonon rates are sampled at random, so the lifetime and share of a mode that is scattered mostly that way can be far off.", "It would be 12% higher without four-phonon scattering, the same with one isotope of each element, and the same by relaxation times, which treat every collision as resisting the flow. Tunnelling between modes gives 97% of it, or 2.3 W/(m K), which is left out of the shares of the heat above. In grains of 100 nm, whose walls scatter every phonon, it is 2.39 W/(m K), or 100% as much. That includes 2.3 W/(m K) of tunnelling, which was calculated again with the walls' scattering added to the modes' widths. Of the heat in those grains, tunnelling aside, half is carried below 175 cm⁻¹ and nine tenths below 551, and the lowest three branches carry 35%. Tunnelling isn't calculated again for the mean values without four-phonon scattering and with one isotope of each element, but is held at 2.3 W/(m K).", "By the fitted force constants, the lowest optical mode at Γ is 82 cm⁻¹, with 49% of its kinetic energy on H (23% on H2 and 23% on H4) and 42% on C; and the lowest mode of the waves that double the cell, at q = (0, 0, 1/2), is 32 cm⁻¹, with 36% of its kinetic energy on F, 24% on V, 14% on Cu and 12% on O. Under 40 cm⁻¹ the fit can be off by tens of cm⁻¹, and can hide a weak instability. A mode can be low because its atoms are heavy, so these shares needn't show which atom is held most loosely.", "At 600 K its phonons are strongly damped. Heat then also shifts their frequencies, which is left out, and can change the value by a third or more. The widths and the four-phonon share may be too high, and the conductivity too low, since the crystal has stiff bonds, with phonons up to 3466 cm⁻¹, and where such bonds swing, as in a molecular ion, this method can overstate four-phonon scattering. Hydrogen's zero-point motion is large, and its effect on the force constants is left out. In our test, r²SCAN gave LiH 1.5 times its measured conductivity, and NaH 3 times a pressed pellet's.", "In its harmonic spectrum, by frozen waves, a mode at Γ or on the zone's boundary is too soft, beside the calculation's noise, to be sure of its frequency or that it's real.", "The remaining notes are on the crystal's structure and ground state.", "The magnetic order is undecided, since the lowest states are too close to rank with confidence.", "The crystal has moments on Cu, which has no U, and in our tests on such compounds the gap in r²SCAN+U+rVV10 was typically a third of HSE06's."]}, "run_times": {"this_property": ["Drawing of randomly displaced supercells: 8 s on 4 vCPUs (AMD EPYC).", "r²SCAN+U+rVV10 single point, 146 runs (spin-polarised): from 15 s (99 atoms, 9 k-points) to 4.9 min (165 atoms, 18 k-points) on 16 vCPUs, summing to 2.9 h.", "PBEsol+U single point, 2 runs (33 atoms, 36 k-points, spin-polarised): 11 to 14 s each on 16 vCPUs (Intel Xeon).", "PBEsol+U search for the lowest filling of the orbitals (33 atoms, 12 k-points, spin-polarised, light settings): 44 s on 4 vCPUs (Intel Xeon).", "PBEsol+U relaxation, 2 runs (33 atoms, spin-polarised): 32 s (36 k-points, 12 steps) and 43 s (140 k-points, 2 steps) on 16 vCPUs (Intel Xeon).", "PBEsol+U single point with band energies, 2 runs (33 atoms, 140 k-points, spin-polarised): 46 s (bands at 44 k-points) and 91 s (bands at 157 k-points) on 16 vCPUs (Intel Xeon).", "PBEsol+U DFPT permittivity and Born charges with their ground state (33 atoms, 80 k-points, further k-points of its own for the field's response, spin-polarised): 3.9 min on 16 vCPUs (Intel Xeon).", "phono3py and FourPhonon, phonon Boltzmann transport with three-phonon scattering and randomly sampled four-phonon processes, after a fit of force constants to given forces (33 atoms, 175 three-phonon q-points): 30 min on 32 vCPUs (AMD EPYC).", "Together these used 64 vCPU-hours."]}}